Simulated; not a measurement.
{"formula": "KGaH3BP2O10", "space_group": "C2/c", "property": "large polarons", "method": {"name": "r²SCAN, by Fröhlich's model and Feynman's solution of it, from the band masses, the Born charges and the vibrations at Γ", "program": "dft", "known_error": "In our tests on six simple semiconductors and halides, the electrons' coupling lay within 20% of the value that follows from measurements in five (listed by Devreese, arXiv:cond-mat/0004497) and was half of it in CuCl (whose measured phonon we took from memory), and holes, edges of d or f bands and compounds of Pb, Bi or Po weren't tested."}, "notes": ["Masses are in electron masses, at the polar phonons' energy from each band edge, and α is the Fröhlich coupling. The model leaves out short-range forces, which can trap a carrier whatever its α.", "The remaining notes are on the crystal's structure and ground state.", "The gap in r²SCAN is typically 20 to 30% too narrow, by our tests."], "caution": "Some of these results are doubtful; see the notes after them.", "structure": {"cell": {"a": 10.845, "b": 8.169, "c": 9.292, "beta": 116.41}, "sites": [["K", "4e", 0, 0.1313, 0.25], ["Ga", "4c", 0.25, 0.25, 0], ["H", "4d", 0.25, 0.25, 0.5], ["H", "8f", -0.0055, 0.3064, 0.9235], ["B", "4e", 0, 0.5432, 0.25], ["P", "8f", 0.2356, 0.0659, 0.6862], ["O", "8f", 0.063, 0.3559, 0.8966], ["O", "8f", 0.1044, 0.4357, 0.2424], ["O", "8f", 0.1778, 0.0987, 0.1053], ["O", "8f", 0.1812, 0.2085, 0.5651], ["O", "8f", 0.1938, 0.0948, 0.82]], "relaxed_in": "r²SCAN", "starting_structure": "a measured one from the Crystallography Open Database"}, "values": {"electron_frohlich_coupling": null, "electron_polaron_binding_meV": null, "electron_polaron_mass_m_e": null, "hole_frohlich_coupling": null, "hole_polaron_binding_meV": null, "hole_polaron_mass_m_e": null, "mean_longitudinal_polar_phonon_meV": null}, "ground_state": {"method": "r²SCAN", "program": "dft", "energy_above_hull_meV_per_atom": 0, "magnetic_order": "none"}, "notes_on_the_results": {"notes": ["A vibration at Γ is imaginary, at 480i cm⁻¹, so the crystal would distort. That vibration's kinetic energy is 59% H, 23% P and 13% O.", "ε∞ is 2.59. What follows is for the undistorted crystal, and leaves out any vibration that stays imaginary with the long wave's own field. By the others, 1/ε∞ − 1/ε₀, as a mean over directions, is 0.383. The longitudinal polar modes that screen most lie between 31 and 162 meV. One mean stands for them only roughly. Of all this, only ε∞ counts as a value.", "Electrons, at Γ: the conductivity mass is 0.53, and α uses ⟨√m⟩² = 0.54. Summed over the polar modes, α is 4.20, and with a mean phonon of 67 meV the length √(ħ/2mω) is 10.3 Å. The polaron is bound by 298 meV, and its mass is 1.5. None of these numbers for the electrons counts as a value, since the crystal would distort.", "Holes, at Γ: the conductivity mass is 5.4, and α uses ⟨√m⟩² = 7.8. Summed over the polar modes, α is 16.00, and with a mean phonon of 68 meV the length √(ħ/2mω) is 2.7 Å. The polaron is bound by 2040 meV, and its mass is 24000. With the band's anisotropy, the coupling is taken to add to the polaron's mass as α = 22.16 would in a round band. By direction and band, the masses run from about 2.6 to 100 or more, so one mass stands for them only roughly. The polaron's binding and mass are unsure, since so strongly coupled a carrier may well trap itself and hop, which a large polaron's model doesn't describe. None of these numbers for the holes counts as a value, since the crystal would distort."]}, "run_times": {"this_property": ["r²SCAN DFPT Γ-point phonons, permittivity and Born charges with their ground state (36 atoms, 32 k-points, further k-points of its own for the field's response): 2.3 min on 16 vCPUs (Intel Xeon).", "r²SCAN single point with band energies (36 atoms, 32 k-points, bands at 105 k-points): 38 s on 16 vCPUs (Intel Xeon).", "Together these used 47 vCPU-minutes."]}}